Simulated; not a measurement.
{"material": "monolayer BiOCl on Pd(100)", "family": "contacts to monolayer semiconductors", "design": {"channel": "BiOCl", "contact": "Pd", "face": "(100)"}, "system": "monolayer BiOCl on Pd(100)", "channel": "BiOCl", "contact": "Pd", "contact_structure": "fcc", "contact_face": "(100)", "method": "One unstrained sheet on a slab of the contact, relaxed in r²SCAN+rVV10 by our DFT code, with 0.1 eV of Gaussian smearing, from a structure that the learned potential PET-MAD had chosen and relaxed. The Fermi level and the electrostatic potential are from r²SCAN+rVV10 single points in our DFT code. The work of separation is from r²SCAN+rVV10 single points on the whole and its two parts, in our DFT code. The free sheet's HSE06 band edges, from our DFT code, with spin–orbit shifts from HSE06 runs with and without the coupling in our DFT code, are placed by the electrostatic potential at the sheet's innermost atoms. The values are the cells' weighted mean. The check against measurements used spin–orbit shifts from r²SCAN+rVV10 in VASP, and wasn't repeated with the shifts that are used here.", "check_against_measurements": {"summary": "Against published spectra of 18 monolayers on clean conductors (such as those of Bruix et al.), hole barriers were 0.20 eV off (root mean square, and 0.64 at worst), and the change from one channel to another 0.13 eV off, while three monolayer transistors' electron barriers (Xing et al. and Liu et al.) were 0.16 to 0.63 eV under the calculated ones. The change from one contact to another is much less sure: in those spectra it was 0.23 eV off, no better than predicting no change (0.20), and in devices, mostly of thicker flakes that were calculated as one sheet, it was 0.34 eV off against 0.42, a gain that rests on one laboratory's series, with only 5 of 14 large calculated changes measured at half their size or more. One more measured contact gave no result, as its relaxation didn't settle. A later comparison, with one spectrum each of MoSSe, WSSe, PtTe₂, phosphorene, arsenene and PbI₂ (such as that of Sakano et al.), was worse: their hole barriers were 0.38 eV off (0.73 for phosphorene), and a change of channel 0.41 eV, against 0.73 for predicting none. Beyond those, only the dichalcogenides of Mo and W, PtSe₂, InSe and GaSe were compared. The other properties, the metallic compounds and most of the other contacts weren't.", "properties": {"electron barrier": {"bar": "missed, with an error of 0.23 eV in a change of contact in spectra, against 0.20 for predicting no change, though it met the bar in devices and, over all the spectra, for a change of channel", "least_change_taken_as_resolved": "0.45 eV"}, "hole barrier": {"bar": "missed, with an error of 0.23 eV in a change of contact in spectra, against 0.20 for predicting no change, though it met the bar in devices and, over all the spectra, for a change of channel", "least_change_taken_as_resolved": "0.45 eV"}}, "failed": {"a barrier's change between two contacts, against spectra": "an error in a change of 0.23 eV, against a bar of 0.40 and 0.20 for predicting no change, though it beat that against devices"}}, "limits": "This is an ideal, clean and static contact to an undoped sheet, unlike a metal that is evaporated straight onto one. The free sheet's edges are moved rigidly, which leaves out the contact's screening of the gap and the mixing of their states. Barriers read from transistors can be far lower. Only pure Fe, Co and Ni have spin, and no charge density wave is looked for, though a contact's free top layer can relax into one. The sheet can shift one thin slab's work function by up to about 0.3 eV.", "caution": "Some of these results are doubtful; see the notes after them.", "definitions": "The electron barrier is the sheet's conduction edge less the Fermi level, and the hole barrier the Fermi level less its valence edge. The spacing is between the two facing planes of atoms. The work of separation parts the two without letting either relax.", "free_sheet": {"structure": "matlockite type", "lattice_A": [3.851, 3.851], "ionisation_energy_eV": 8.152, "electron_affinity_eV": 4.731}, "values": {"electron_barrier_eV": -0.079, "hole_barrier_eV": 3.501, "work_function_of_slab_underside_eV": 5.184, "vacuum_level_change_on_adding_sheet_eV": -0.505, "rigid_work_of_separation_J_per_m2": 0.756, "spacing_between_outer_planes_A": 2.151}, "cells": [{"contact_thickness": "5 planes", "contact_strains": [-0.0097, -0.0097], "area_A2": 14.83, "weight": 0.5, "values": {"electron_barrier_eV": -0.084, "hole_barrier_eV": 3.506, "work_function_of_slab_underside_eV": 5.174, "vacuum_level_change_on_adding_sheet_eV": -0.501, "rigid_work_of_separation_J_per_m2": 0.783, "spacing_between_outer_planes_A": 2.141}, "largest_force_eV_per_A": 0.012, "structure_from_learned_potential": {"cell_A": [[3.851, 0.0, 0.0], [0.0, 3.851, 0.0], [0.0, 0.0, 29.548]], "symbols": ["Bi", "Cl", "Bi", "O", "O", "Cl", "Pd", "Pd", "Pd", "Pd", "Pd", "Pd", "Pd", "Pd", "Pd", "Pd"], "positions_A": [[0.982, 0.994, 21.163], [2.913, 2.915, 22.548], [2.908, 2.918, 18.637], [0.983, 2.919, 19.881], [2.909, 0.993, 19.88], [0.981, 0.993, 17.185], [1.946, 1.945, 14.956], [-0.015, -0.016, 14.953], [0.0, 1.926, 12.949], [1.926, 0.0, 12.949], [1.926, 1.926, 10.96], [0.0, 0.0, 10.96], [0.0, 1.926, 8.969], [1.926, 0.0, 8.969], [1.926, 1.926, 7.0], [0.0, 0.0, 7.0]]}, "structure_after_dft": {"cell_A": [[3.851, 0.0, 0.0], [0.0, 3.851, 0.0], [0.0, 0.0, 29.548]], "symbols": ["Bi", "Cl", "Bi", "O", "O", "Cl", "Pd", "Pd", "Pd", "Pd", "Pd", "Pd", "Pd", "Pd", "Pd", "Pd"], "positions_A": [[0.984, 0.989, 21.015], [2.91, 2.916, 22.402], [2.909, 2.914, 18.476], [0.984, 2.915, 19.743], [2.91, 0.989, 19.742], [0.982, 0.986, 17.132], [1.952, 1.953, 14.99], [-0.019, -0.018, 14.992], [0.0, 1.926, 13.004], [1.926, 0.0, 13.004], [1.926, 1.926, 11.034], [0.0, 0.0, 11.034], [0.0, 1.926, 9.067], [1.926, 0.0, 9.067], [1.926, 1.926, 7.116], [0.0, 0.0, 7.116]]}}, {"contact_thickness": "6 planes", "contact_strains": [-0.0097, -0.0097], "area_A2": 14.83, "weight": 0.5, "values": {"electron_barrier_eV": -0.075, "hole_barrier_eV": 3.497, "work_function_of_slab_underside_eV": 5.193, "vacuum_level_change_on_adding_sheet_eV": -0.508, "rigid_work_of_separation_J_per_m2": 0.73, "spacing_between_outer_planes_A": 2.16}, "largest_force_eV_per_A": 0.007, "structure_from_learned_potential": {"cell_A": [[3.851, 0.0, 0.0], [0.0, 3.851, 0.0], [0.0, 0.0, 31.544]], "symbols": ["Bi", "Cl", "Bi", "O", "O", "Cl", "Pd", "Pd", "Pd", "Pd", "Pd", "Pd", "Pd", "Pd", "Pd", "Pd", "Pd", "Pd"], "positions_A": [[2.9, 2.91, 23.157], [4.825, 4.836, 24.544], [4.826, 4.835, 20.631], [2.9, 4.836, 21.875], [4.826, 2.91, 21.874], [2.901, 2.911, 19.174], [1.909, 1.909, 16.941], [0.019, 0.018, 16.945], [0.0, 1.926, 14.94], [1.926, 0.0, 14.94], [1.926, 1.926, 12.95], [0.0, 0.0, 12.95], [0.0, 1.926, 10.959], [1.926, 0.0, 10.959], [1.926, 1.926, 8.969], [0.0, 0.0, 8.969], [0.0, 1.926, 7.0], [1.926, 0.0, 7.0]]}, "structure_after_dft": {"cell_A": [[3.851, 0.0, 0.0], [0.0, 3.851, 0.0], [0.0, 0.0, 31.544]], "symbols": ["Bi", "Cl", "Bi", "O", "O", "Cl", "Pd", "Pd", "Pd", "Pd", "Pd", "Pd", "Pd", "Pd", "Pd", "Pd", "Pd", "Pd"], "positions_A": [[2.905, 2.91, 23.01], [4.831, 4.836, 24.397], [4.83, 4.835, 20.471], [2.904, 4.836, 21.738], [4.83, 2.91, 21.738], [2.904, 2.909, 19.122], [1.906, 1.907, 16.963], [0.024, 0.024, 16.962], [0.0, 1.926, 14.976], [1.926, 0.0, 14.976], [1.926, 1.926, 13.003], [0.0, 0.0, 13.003], [0.0, 1.926, 11.032], [1.926, 0.0, 11.032], [1.926, 1.926, 9.065], [0.0, 0.0, 9.065], [0.0, 1.926, 7.109], [1.926, 0.0, 7.109]]}}], "notes_on_the_results": {"notes": ["some of the sheet's atoms lie about a bond's length from the contact's, so mixed states may lie in its gap"]}, "run_times": ["starting structure from the learned potential PET-MAD, 2 runs (16 to 18 atoms): 19 to 21 s each on 16 vCPUs (AMD EPYC).", "r²SCAN+rVV10 relaxation in our DFT code, 2 runs (16 to 18 atoms): 78 to 80 s each on 16 vCPUs (Intel Xeon).", "r²SCAN+rVV10 single point in our DFT code, 2 runs (16 to 18 atoms): 37 to 41 s each on 16 vCPUs (AMD EPYC).", "r²SCAN+rVV10 single points on the whole and its two parts in our DFT code, 2 runs (16 to 18 atoms): 40 to 50 s each on 16 vCPUs (Intel Xeon).", "HSE06 run on the free sheet of BiOCl for its spin–orbit shifts, without the coupling, started from r²SCAN, in our DFT code (6 atoms): 737 s on 16 vCPUs (Intel Xeon).", "HSE06 run on the free sheet of BiOCl for its spin–orbit shifts, with the coupling, started from r²SCAN, in our DFT code (6 atoms): 1,462 s on 16 vCPUs (Intel Xeon)."]}